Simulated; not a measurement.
{"formula": "Sc3Co2Cu", "space_group": "P4/mmm", "property": "Bader charges", "method": {"name": "r²SCAN, with Bader's analysis of the density", "program": "our DFT code", "known_error": "In our tests on over 100 crystals, our DFT code's and VASP's mean charges of an element differed by 0.01 e in the median, and by about 0.3 e at most, in perchlorates, where our DFT code's match a calculation with all the electrons."}, "notes": ["A Bader charge is not an oxidation state: in a salt it's usually smaller, and in an alloy it also counts how the atoms share the space.", "Our own script averages the atoms' charges, and gives any maximum of the density on a bond between two like atoms of a non-metal or metalloid to those atoms.", "Electrons between the atoms, as in an electride, count as an atom's unless the density has a maximum there.", "The remaining notes are on the crystal's structure and ground state.", "r²SCAN can give a metal moments that are too large, or that the real one lacks, and can choose the wrong order."], "caution": "The crystal's structure or ground state is in some doubt; see the notes after the results.", "values": {"mean_charges_e": {"Sc": 1.45, "Co": -1.5, "Cu": -1.34}, "mean_basin_volumes_Å3": {"Sc": 11.1, "Co": 21.0, "Cu": 21.4}}, "structure": {"cell": {"a": 3.187, "c": 9.505}, "sites": [["Sc", "1a", 0, 0, 0], ["Sc", "2g", 0, 0, 0.3243], ["Co", "2h", 0.5, 0.5, 0.1681], ["Cu", "1d", 0.5, 0.5, 0.5]], "relaxed_in": "r²SCAN", "starting_structure": "a calculated one from the Alexandria database"}, "ground_state": {"method": "r²SCAN", "program": "our DFT code", "energy_above_hull_meV_per_atom": 0, "magnetic_order": "ferromagnetic", "kind_of_order_is_decided_in_this_method": false}, "notes_on_the_results": {"notes": ["The remaining notes are on the crystal's structure and ground state.", "The magnetic order is undecided, since the lowest states are too close to rank with confidence."]}, "run_times": {"this_property": ["Our DFT code, r²SCAN single point with Bader charges (6 atoms, 968 k-points, spin-polarised): 64 s on 4 vCPUs (AMD EPYC)."]}}